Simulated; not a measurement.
{"formula": "Hf3Pd2Cu2As4", "space_group": "Pm", "property": "plasma frequency and Fermi velocity", "method": {"name": "r²SCAN", "program": "The DFT code and BoltzTraP2 26.3.1", "known_error": "In our tests on 28 metals, its plasma frequencies missed the measured ones by 13% in the median and were mostly too high, most of all in the magnets Fe and FeSn, at 1.7 and 2.6 times the measured."}, "notes": ["BoltzTraP2 interpolated the bands from 774 irreducible k-points. The sums over the Fermi surface are at 300 K, without spin–orbit coupling. The plasma frequency is Drude's, unscreened. All electrons are taken to have one mean free path λ, which isn't calculated. Correlations that make electrons heavier are left out."], "structure": {"cell": {"a": 6.502, "b": 3.859, "c": 7.641, "beta": 91.14}, "sites": [["Hf", "1a", 0, 0, 0], ["Hf", "1a", 0.4988, 0, 0.1363], ["Hf", "1b", 0.5813, 0.5, 0.4879], ["Pd", "1a", 0.8912, 0, 0.3858], ["Pd", "1b", 0.1945, 0.5, 0.2542], ["Cu", "1a", 0.4112, 0, 0.7507], ["Cu", "1b", 0.6557, 0.5, 0.8613], ["As", "1a", 0.287, 0, 0.4542], ["As", "1a", 0.7955, 0, 0.6997], ["As", "1b", 0.2841, 0.5, 0.9219], ["As", "1b", 0.7908, 0.5, 0.17]], "relaxed_in": "r²SCAN", "starting_structure": "a calculated one from the Open Quantum Materials Database"}, "values": {"plasma_frequency_eV": 2.32, "rms_fermi_velocity_1e5_m_per_s": 3.13, "resistivity_times_mean_free_path_1e-16_ohm_m2": 30.3, "lowest_plasma_frequency_eV": 2.15, "highest_plasma_frequency_eV": 2.56, "resistivity_times_mean_free_path_along_best_axis_1e-16_ohm_m2": 25.9, "resistivity_times_mean_free_path_along_worst_axis_1e-16_ohm_m2": 36.5}, "ground_state": {"method": "r²SCAN", "program": "dft", "energy_above_hull_meV_per_atom": 73, "magnetic_order": "none"}, "notes_on_the_results": {"notes": ["The plasma frequency is 2.56 eV at 13° from the normal to the ab plane, 2.22 along b and 2.15 at 13° from a, with a root mean square of 2.32. On their own k-mesh, these sums have 0.37 states per eV and atom at the Fermi level.", "The resistivity times λ is 25.9 × 10⁻¹⁶ Ω m² at 6° from the normal to the ab plane, 30.3 along b and 36.5 at 6° from a, with a harmonic mean of 30.3."]}, "run_times": {"this_property": ["r²SCAN single point with band energies, 5 runs (11 atoms, 240 k-points): from 22 s (bands at 109 k-points) to 73 s (bands at 320 k-points) on 16 vCPUs, summing to 4.3 min.", "BoltzTraP2, band interpolation and Boltzmann transport, 3 runs (11 atoms, 3 bands): from 3 s (109 irreducible k-points) to 5 s (774 irreducible k-points) on 4 vCPUs (AMD EPYC), summing to 11 s.", "Together these used 70 vCPU-minutes."]}}